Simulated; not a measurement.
{"formula": "B", "space_group": "R-3m", "property": "shifts of the vibrations at Γ with pressure", "method": {"name": "harmonic modes at Γ, from force constants by perturbation theory in r²SCAN, in cells with 2% less and more volume, with the shape and atoms relaxed", "program": "The DFT code, with our own scripts for the modes and their slopes", "known_error": "In our tests on 14 insulators without moments, half of 62 measured slopes, all under 10 cm⁻¹ per GPa, were met within 0.4, and nine in ten within 1.1."}, "notes": ["A Grüneisen parameter is −d ln ν/d ln V, and a slope is that times the frequency over the bulk modulus, both at zero pressure and 0 K.", "Polar modes are taken at their transverse frequencies.", "In our tests, two codes' Grüneisen parameters differed by up to 0.15 for lines above 170 cm⁻¹, and mostly by up to 0.4 for those from 90 to 150, and none under 90 was compared.", "The remaining notes are on the crystal's structure and ground state.", "The gap in r²SCAN is typically 20 to 30% too narrow, by our tests."], "caution": "The crystal's structure or ground state is in some doubt; see the notes after the results.", "values": {"highest_mode_slope_cm-1_per_GPa": 5.7, "highest_mode_gruneisen_parameter": 1.03, "least_gruneisen_parameter_of_modes_from_50_cm-1": 0.04, "modes": [{"frequency_cm-1": 513, "symmetry": "A2g", "allowed_in": "neither Raman nor infrared", "gruneisen_parameter": 0.04, "slope_cm-1_per_GPa": 0.1}, {"frequency_cm-1": 536, "symmetry": "Eg", "allowed_in": "Raman", "gruneisen_parameter": 0.08, "slope_cm-1_per_GPa": 0.2}, {"frequency_cm-1": 709, "symmetry": "A1g", "allowed_in": "Raman", "gruneisen_parameter": 0.89, "slope_cm-1_per_GPa": 2.9}, {"frequency_cm-1": 723, "symmetry": "Eg", "allowed_in": "Raman", "gruneisen_parameter": 1.06, "slope_cm-1_per_GPa": 3.6}, {"frequency_cm-1": 792, "symmetry": "Eg", "allowed_in": "Raman", "gruneisen_parameter": 0.63, "slope_cm-1_per_GPa": 2.3}, {"frequency_cm-1": 808, "symmetry": "A1g", "allowed_in": "Raman", "gruneisen_parameter": 1.14, "slope_cm-1_per_GPa": 4.3}, {"frequency_cm-1": 890, "symmetry": "Eg", "allowed_in": "Raman", "gruneisen_parameter": 0.83, "slope_cm-1_per_GPa": 3.4, "kinetic_energy_and_motion": "stretches B–B"}, {"frequency_cm-1": 936, "symmetry": "A1g", "allowed_in": "Raman", "gruneisen_parameter": 1.22, "slope_cm-1_per_GPa": 5.3, "kinetic_energy_and_motion": "stretches B–B"}, {"frequency_cm-1": 1138, "symmetry": "Eg", "allowed_in": "Raman", "gruneisen_parameter": 1.04, "slope_cm-1_per_GPa": 5.5, "kinetic_energy_and_motion": "stretches B–B"}, {"frequency_cm-1": 1190, "symmetry": "A1g", "allowed_in": "Raman", "gruneisen_parameter": 1.03, "slope_cm-1_per_GPa": 5.7, "kinetic_energy_and_motion": "stretches B–B"}], "other_modes_as_cm-1_and_gruneisen_parameter": [[487, 0.9], [562, 1.08], [592, 1.32], [609, 0.77], [716, 0.87], [736, 0.74], [804, 1.13], [808, 0.66], [810, 1.2], [816, 1.0], [826, 1.1], [947, 0.93]], "bulk_modulus_GPa": 214, "percent_change_of_axes_for_1_percent_of_volume": {"a": 0.35, "c": 0.29}}, "measured": ["The measured highest Raman-active phonon that isn't an LO mode is 1185 cm⁻¹, at room temperature, by Raman spectroscopy, on a single crystal (Parakhonskiy, thesis, 2012).", "A measured frequency includes anharmonicity, which a harmonic one leaves out, and a mode that the measurement doesn't see can lie higher.", "Measured on B (alpha-B, rhombohedral, R-3m): bulk modulus 224 GPa (single crystal, single-crystal XRD under pressure).", "Measured on B (β-rhombohedral (R-105), R-3m): bulk modulus 185 GPa (neutron diffraction).", "Measured on B (β, R-3m): bulk modulus 170 GPa."], "structure": {"cell": {"a": 4.899, "c": 12.514}, "sites": [["B", "18h", 0.1185, 0.8815, 0.3914], ["B", "18h", 0.1371, 0.8629, 0.1424]], "relaxed_in": "r²SCAN", "starting_structure": "a measured one from the Crystallography Open Database"}, "ground_state": {"method": "r²SCAN", "program": "dft", "energy_above_hull_meV_per_atom": 0, "magnetic_order": "none"}, "notes_on_the_results": {"notes": ["A separate calculation of its harmonic spectrum, by frozen waves, found no imaginary mode at its own wavevectors.", "The remaining notes are on the crystal's structure and ground state.", "Learned potentials relaxed some other structures of this formula and put them higher, and DFT didn't calculate them, so one may still be lower."]}, "run_times": {"this_property": ["r²SCAN relaxation in a fixed cell, 5 runs (12 atoms, 432 k-points): from 1 s (1 step) to 6 s (3 steps) on 16 vCPUs, summing to 19 s.", "r²SCAN DFPT Γ-point phonons with their ground state, 3 runs (12 atoms, 6×6×6 k-mesh): 19 to 21 s each on 16 vCPUs (AMD EPYC), summing to 60 s.", "Together these used 21 vCPU-minutes."]}}